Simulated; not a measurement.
{"formula": "MgAu6Zn2", "space_group": "P-3m1", "property": "Mössbauer parameters", "of": {"nucleus": "197Au"}, "method": {"name": "r²SCAN", "program": "dft", "known_error": "Those of linear gold(I) were 11 to 38% too small, and those of square-planar gold(III) up to 1.9 mm/s off, most of all where the measured one is near zero."}, "notes": ["Spin–orbit coupling is left out, which can move the gradients at and beside Au. In our tests it moved some heavy elements' by next to nothing, and Bi's in Bi₂Se₃ by over half."], "caution": "Some of these results are doubtful; see the notes after them.", "structure": {"cell": {"a": 4.544, "c": 8.403}, "sites": [["Mg", "1a", 0, 0, 0], ["Au", "2c", 0, 0, 0.3174], ["Au", "2d", "1/3", "2/3", 0.1021], ["Au", "2d", "1/3", "2/3", 0.4476], ["Zn", "2d", "1/3", "2/3", 0.7744]], "relaxed_in": "r²SCAN", "starting_structure": "a calculated one from the Alexandria database"}, "values": {"sites": {"Au1": {"isomer_shift_mm_per_s": null, "quadrupole_splitting_mm_per_s": 0.65, "Vzz_1e21_V_per_m2": 6.17, "asymmetry": 0, "Vzz_axis": "along c (towards a neighbouring Mg)"}, "Au2": {"isomer_shift_mm_per_s": null, "quadrupole_splitting_mm_per_s": -0.66, "Vzz_1e21_V_per_m2": -6.22, "asymmetry": 0, "Vzz_axis": "along c (along its bonds to Au and Zn)"}, "Au3": {"isomer_shift_mm_per_s": null, "quadrupole_splitting_mm_per_s": 0.54, "Vzz_1e21_V_per_m2": 5.11, "asymmetry": 0, "Vzz_axis": "along c (along its bonds to Au and Zn)"}}}, "ground_state": {"method": "r²SCAN", "program": "dft", "energy_above_hull_meV_per_atom": 59, "magnetic_order": "none"}, "notes_on_the_results": {"notes": ["The parameters are for atoms at rest. Velocities are for the γ ray of 77.3 keV. The splitting has the sign of eQVzz, for the ground level's tabulated quadrupole moment Q of +547 mb (Stone, IAEA, INDC(NDS)-0833, 2021). A site's number counts its element's sites in the structure's order.", "At Au1 the isomer shift comes out as +1.47 mm/s.", "At Au1, a coarser mesh of k-points changes the quadrupole splitting by 0.04 mm/s.", "At Au2 the isomer shift comes out as +2.33 mm/s.", "At Au3 the isomer shift comes out as +0.21 mm/s.", "By Löwdin's projections in the DFT code, Au1's d orbitals hold 9.79 electrons, and dxy + dx²−y² − (dxz + dyz)/2 − dz² is −0.01, with z along the axis of Vzz; Au2's d orbitals hold 9.81 electrons, and dxy + dx²−y² − (dxz + dyz)/2 − dz² is +0.01, with z along the axis of Vzz; Au3's d orbitals hold 9.78 electrons, and dxy + dx²−y² − (dxz + dyz)/2 − dz² is −0.01, with z along the axis of Vzz. These counts move charge from anions to cations, so they compare only between sites with like neighbours, and to about 0.03 electron. A positive imbalance makes Vzz more positive, but uneven p orbitals, which aren't counted, often outweigh it.", "The isomer shift is against a source in Pt, from the density at the nucleus by a straight line that is fitted to the measured shifts of 12 sites. It misses those by nearly a fifth of their range, so the shift isn't given as a value."]}, "run_times": {"this_property": ["r²SCAN single point with electric field gradients (9 atoms, 3,087 k-points): 68 s on 4 vCPUs (Intel Xeon).", "r²SCAN single point with electric field gradients on a coarser k-mesh as a check (9 atoms, 1,536 k-points): 58 s on 4 vCPUs (Intel Xeon).", "r²SCAN single point (9 atoms, 726 k-points): 26 s on 4 vCPUs (AMD EPYC).", "Together these used 10 vCPU-minutes."]}}